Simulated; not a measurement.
{"series": "AlN with 12 Mg on cation sites and 6 X on cation sites, in a cell of 48 formula units, stress-free", "what_changes": "the element X", "about": "These values are gathered from the members' own records, and the series may have further members that aren't given here. A pair of members is compared in the methods that have both. The methods disagree on it if two put it in opposite orders, each by more than any stated margin, and it's otherwise too close to tell if one is within that margin. Signs are counted likewise. A percentage is null where the mean size is within the margin. Agreement between methods doesn't show that they're right.", "quantities": [{"quantity": "the rock salt phase's energy over the wurtzite phase's, in meV per formula unit", "methods_and_checks": ["DFT, from structures that the learned potential PET-MAD proposed. Each semilocal functional has its own relaxations, and any other method is a single point on those of r²SCAN+rVV10. Rock salt's cations are always quasi-random. The nearest checks against measurements follow, for r²SCAN+rVV10. The dopant's share past which rock salt is lower than wurtzite, against where it first appears in films: 33% off on 4 values (mark 25%). This missed our marks. It's 49% against 35 to 40% in AlScN, 37% against 58% in ZnMgO, and 19% against 30% in AlCrN."], "members": [{"member": "Ta", "r²SCAN+rVV10": 97.7, "r²SCAN": 142.6, "PBEsol": 30.5, "LDA": 8.8, "HSE06": 103.2}, {"member": "V", "r²SCAN+rVV10": 119.9, "r²SCAN": 162.7, "PBEsol": 51.3, "LDA": 25.2, "HSE06": 141.9}], "agreement": {"margin": 2.0, "all methods": {"on_each_member's_sign": {"agree": 2, "disagree": 0}, "on_each_pair's_order": {"agree": 1, "disagree": 0}}, "r²SCAN against r²SCAN+rVV10": {"on_each_member's_sign": {"agree": 2, "disagree": 0}, "on_each_pair's_order": {"agree": 1, "disagree": 0}, "mean_difference": 43.8, "mean_absolute_difference_as_percent_of_the_mean_size": 40.3, "mean_absolute_difference_in_changes_between_members_as_percent_of_their_mean_size": 9.5}, "PBEsol against r²SCAN+rVV10": {"on_each_member's_sign": {"agree": 2, "disagree": 0}, "on_each_pair's_order": {"agree": 1, "disagree": 0}, "mean_difference": -67.9, "mean_absolute_difference_as_percent_of_the_mean_size": 62.4, "mean_absolute_difference_in_changes_between_members_as_percent_of_their_mean_size": 6.3}, "LDA against r²SCAN+rVV10": {"on_each_member's_sign": {"agree": 2, "disagree": 0}, "on_each_pair's_order": {"agree": 1, "disagree": 0}, "mean_difference": -91.8, "mean_absolute_difference_as_percent_of_the_mean_size": 84.4, "mean_absolute_difference_in_changes_between_members_as_percent_of_their_mean_size": 26.1}, "HSE06 against r²SCAN+rVV10": {"on_each_member's_sign": {"agree": 2, "disagree": 0}, "on_each_pair's_order": {"agree": 1, "disagree": 0}, "mean_difference": 13.8, "mean_absolute_difference_as_percent_of_the_mean_size": 12.6, "mean_absolute_difference_in_changes_between_members_as_percent_of_their_mean_size": 74.3}}}, {"quantity": "the wurtzite phase's gap, in eV", "methods_and_checks": ["DFT, from structures that the learned potential PET-MAD proposed. Each semilocal functional has its own relaxations, and any other method is a single point on those of r²SCAN+rVV10. The gap counts a defect's level. The nearest checks against measurements follow. The HSE06 gap, against AlScN, AlBN, AlYN and ZnMgO films: 12% off on 13 values (mark 10%); the changes are 39% off; 7 of 8 go the right way. This missed our marks."], "members": [{"member": "Ta", "r²SCAN+rVV10": 1.91, "r²SCAN": 1.92, "PBEsol": 1.62, "LDA": 1.59, "HSE06": 2.75}, {"member": "V", "r²SCAN+rVV10": 0.53, "r²SCAN": 0.54, "PBEsol": 0.42, "LDA": 0.4, "HSE06": 1.39}], "agreement": {"margin": 0.03, "all methods": {"on_each_member's_sign": {"agree": 2, "disagree": 0}, "on_each_pair's_order": {"agree": 1, "disagree": 0}}, "r²SCAN against r²SCAN+rVV10": {"on_each_member's_sign": {"agree": 2, "disagree": 0}, "on_each_pair's_order": {"agree": 1, "disagree": 0}, "mean_difference": 0.01, "mean_absolute_difference_as_percent_of_the_mean_size": 0.8, "mean_absolute_difference_in_changes_between_members_as_percent_of_their_mean_size": 0.0}, "PBEsol against r²SCAN+rVV10": {"on_each_member's_sign": {"agree": 2, "disagree": 0}, "on_each_pair's_order": {"agree": 1, "disagree": 0}, "mean_difference": -0.2, "mean_absolute_difference_as_percent_of_the_mean_size": 16.4, "mean_absolute_difference_in_changes_between_members_as_percent_of_their_mean_size": 13.0}, "LDA against r²SCAN+rVV10": {"on_each_member's_sign": {"agree": 2, "disagree": 0}, "on_each_pair's_order": {"agree": 1, "disagree": 0}, "mean_difference": -0.225, "mean_absolute_difference_as_percent_of_the_mean_size": 18.4, "mean_absolute_difference_in_changes_between_members_as_percent_of_their_mean_size": 13.8}, "HSE06 against r²SCAN+rVV10": {"on_each_member's_sign": {"agree": 2, "disagree": 0}, "on_each_pair's_order": {"agree": 1, "disagree": 0}, "mean_difference": 0.85, "mean_absolute_difference_as_percent_of_the_mean_size": 69.7, "mean_absolute_difference_in_changes_between_members_as_percent_of_their_mean_size": 1.4}}}, {"quantity": "the barrier to uniform reversal by the layered hexagonal structure, in meV per formula unit", "methods_and_checks": ["DFT, from structures that the learned potential PET-MAD proposed. Each semilocal functional has its own relaxations, and any other method is a single point on those of r²SCAN+rVV10. A barrier is its top over the starting state, so it leaves out the larger climb from any lower structure on the way. Barriers have no measured values. The nearest checks against measurements follow, for r²SCAN+rVV10. The steepest slope of a uniform reversal's energy against its polarisation, in stress-free cells, against alloy films' coercive fields: 4.0 times as large on 9 values (mark 50%). This missed our marks. In clamped AlScN it's 6 times. Films switch by nuclei and moving walls. That slope's relative changes, against those of coercive fields: the changes are 39% off; 12 of 14 go the right way. This met our marks."], "members": [{"member": "Ta", "r²SCAN+rVV10": 70.1, "r²SCAN": 78.5, "PBEsol": 50.8, "LDA": 45.1, "HSE06": 70.7}, {"member": "V", "r²SCAN+rVV10": 79.2, "r²SCAN": 88.0, "PBEsol": 59.7, "LDA": 52.6, "HSE06": 88.6}], "agreement": {"margin": 2.0, "all methods": {"on_each_member's_sign": {"agree": 2, "disagree": 0}, "on_each_pair's_order": {"agree": 1, "disagree": 0}}, "r²SCAN against r²SCAN+rVV10": {"on_each_member's_sign": {"agree": 2, "disagree": 0}, "on_each_pair's_order": {"agree": 1, "disagree": 0}, "mean_difference": 8.6, "mean_absolute_difference_as_percent_of_the_mean_size": 11.5, "mean_absolute_difference_in_changes_between_members_as_percent_of_their_mean_size": 4.4}, "PBEsol against r²SCAN+rVV10": {"on_each_member's_sign": {"agree": 2, "disagree": 0}, "on_each_pair's_order": {"agree": 1, "disagree": 0}, "mean_difference": -19.4, "mean_absolute_difference_as_percent_of_the_mean_size": 26.0, "mean_absolute_difference_in_changes_between_members_as_percent_of_their_mean_size": 2.2}, "LDA against r²SCAN+rVV10": {"on_each_member's_sign": {"agree": 2, "disagree": 0}, "on_each_pair's_order": {"agree": 1, "disagree": 0}, "mean_difference": -25.8, "mean_absolute_difference_as_percent_of_the_mean_size": 34.6, "mean_absolute_difference_in_changes_between_members_as_percent_of_their_mean_size": 17.6}, "HSE06 against r²SCAN+rVV10": {"on_each_member's_sign": {"agree": 2, "disagree": 0}, "on_each_pair's_order": {"agree": 1, "disagree": 0}, "mean_difference": 5.0, "mean_absolute_difference_as_percent_of_the_mean_size": 6.7, "mean_absolute_difference_in_changes_between_members_as_percent_of_their_mean_size": 96.7}}}, {"quantity": "the barrier on the lowest free path found, in meV per formula unit", "methods_and_checks": ["DFT, from structures that the learned potential PET-MAD proposed. Each semilocal functional has its own relaxations, and any other method is a single point on those of r²SCAN+rVV10. A barrier is its top over the starting state, so it leaves out the larger climb from any lower structure on the way. On a free path the rows of atoms needn't reverse in step, so its barrier depends on the cell's size. The main method is r²SCAN+rVV10. The other methods have only the saddle that is highest in the main one. Barriers have no measured values. The nearest checks against measurements follow, for r²SCAN+rVV10. The steepest slope of a uniform reversal's energy against its polarisation, in stress-free cells, against alloy films' coercive fields: 4.0 times as large on 9 values (mark 50%). This missed our marks. In clamped AlScN it's 6 times. Films switch by nuclei and moving walls. That slope's relative changes, against those of coercive fields: the changes are 39% off; 12 of 14 go the right way. This met our marks."], "members": [{"member": "Ta", "r²SCAN+rVV10": 59.8, "r²SCAN": 68.3, "PBEsol": 41.7, "LDA": 36.0, "HSE06": 60.4}, {"member": "V", "r²SCAN+rVV10": 67.6, "r²SCAN": 64.6, "PBEsol": 65.2, "HSE06": 65.2}]}, {"quantity": "the polarisation that reverses by the layered hexagonal structure, in μC/cm²", "methods_and_checks": ["DFT, from structures that the learned potential PET-MAD proposed. Each semilocal functional has its own relaxations, and any other method is a single point on those of r²SCAN+rVV10. The nearest checks against measurements follow, for r²SCAN+rVV10. The polarisation, against the remanent one of AlScN, AlBN, AlYN, AlGdN, GaScN and ZnMgO films: 7% off on 15 values (mark 10%); the changes are 37% off; 6 of 6 go the right way. This met our marks."], "members": [{"member": "Ta", "r²SCAN+rVV10": 122.3, "r²SCAN": 122.4, "PBEsol": 121.0, "LDA": 122.1}, {"member": "V", "r²SCAN+rVV10": 127.9, "r²SCAN": 127.8, "PBEsol": 126.5, "LDA": 128.1}], "agreement": {"margin": 0.3, "all methods": {"on_each_member's_sign": {"agree": 2, "disagree": 0}, "on_each_pair's_order": {"agree": 1, "disagree": 0}}, "r²SCAN against r²SCAN+rVV10": {"on_each_member's_sign": {"agree": 2, "disagree": 0}, "on_each_pair's_order": {"agree": 1, "disagree": 0}, "mean_difference": 0.0, "mean_absolute_difference_as_percent_of_the_mean_size": 0.1, "mean_absolute_difference_in_changes_between_members_as_percent_of_their_mean_size": 3.6}, "PBEsol against r²SCAN+rVV10": {"on_each_member's_sign": {"agree": 2, "disagree": 0}, "on_each_pair's_order": {"agree": 1, "disagree": 0}, "mean_difference": -1.35, "mean_absolute_difference_as_percent_of_the_mean_size": 1.1, "mean_absolute_difference_in_changes_between_members_as_percent_of_their_mean_size": 1.8}, "LDA against r²SCAN+rVV10": {"on_each_member's_sign": {"agree": 2, "disagree": 0}, "on_each_pair's_order": {"agree": 1, "disagree": 0}, "mean_difference": 0.0, "mean_absolute_difference_as_percent_of_the_mean_size": 0.2, "mean_absolute_difference_in_changes_between_members_as_percent_of_their_mean_size": 7.1}}}]}